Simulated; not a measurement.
{"formula": "Mg30NiFeO32", "space_group": "P4/mmm", "property": "band gap", "method": {"name": "HSE06, without phonons or spin–orbit coupling", "program": "dft", "known_error": "In our tests on 44 magnetic insulators of 3d metals, HSE06 missed the measured gap, mostly an edge of absorption, by 0.7 eV on average, and was usually too wide."}, "notes": ["Whether the gap is direct is left open, since the calculated cell is nearly 32 copies of a smaller one, whose bands it folds together.", "Excitations within a partly filled d shell can absorb light far below this gap.", "The remaining notes are on the crystal's structure and ground state.", "r²SCAN+U can choose the wrong magnetic order, or give one to a crystal that really has none."], "caution": "The crystal's structure or ground state is in some doubt; see the notes after the results.", "values": {"band_gap_eV": 3.63, "gap_type": null, "least_direct_gap_eV": null, "sizes_of_the_largest_moments_within_atomic_spheres_μB": {"Fe": 3.45, "Ni": 1.71}}, "structure": {"cell": {"a": 8.425, "c": 8.401}, "sites": [["Mg", "1a", 0, 0, 0], ["Mg", "1c", 0.5, 0.5, 0], ["Mg", "2e", 0, 0.5, 0.5], ["Mg", "2f", 0, 0.5, 0], ["Mg", "4j", 0.2499, 0.2499, 0], ["Mg", "4k", 0.2497, 0.2497, 0.5], ["Mg", "8s", 0.2493, 0, 0.2508], ["Mg", "8t", 0.2485, 0.5, 0.2502], ["Ni", "1b", 0, 0, 0.5], ["Fe", "1d", 0.5, 0.5, 0.5], ["O", "2g", 0, 0, 0.2484], ["O", "2h", 0.5, 0.5, 0.2498], ["O", "4i", 0, 0.5, 0.2491], ["O", "4l", 0.2498, 0, 0], ["O", "4m", 0.2504, 0, 0.5], ["O", "4n", 0.2504, 0.5, 0], ["O", "4o", 0.2432, 0.5, 0.5], ["O", "8r", 0.2501, 0.2501, 0.2502]], "relaxed_in": "r²SCAN+U (U = 2.4 eV on Ni and 2.5 eV on Fe)", "starting_structure": "a calculated one from the Materials Project"}, "ground_state": {"method": "r²SCAN+U", "program": "dft", "energy_above_hull_meV_per_atom": 5, "band_gap_eV": 2.84, "magnetic_order": "ferrimagnetic", "kind_of_order_is_decided_in_this_method": false}, "notes_on_the_results": {"notes": ["The remaining notes are on the crystal's structure and ground state.", "The lowest calculated mixture of competing phases rests on the fitted energy of Ni, with which that metal's compounds are usually off by 0.1 eV for each of its atoms, and seldom by over 0.3. Alloys and other metal-rich compounds of Ni are left out in r²SCAN+U, and one of them might lower the mixture.", "The magnetic order is undecided, since the lowest states are too close to rank with confidence."]}, "run_times": {"this_property": ["HSE06 single point with band energies (64 atoms, 8 k-points, bands at 2 k-points, spin-polarised): 94 s on 32 vCPUs (Intel Xeon)."]}}